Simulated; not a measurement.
{"formula": "Ba3Zn2In2Sn4", "space_group": "P-3m1", "property": "relaxed structure and formation energy", "method": {"name": "r²SCAN", "program": "dft", "known_error": "On alloys and other crystals with few anions or none in our tests, it missed measured formation enthalpies by 0.05 eV per atom and volumes by 1.5% on average. Its competing phases and elements may have used any of our builds. Put on one zero, their energies agreed within 0.13 meV per atom in nine of ten, but about one magnetic run in fifty ended in another state."}, "notes": ["A learned potential took the relaxation's first steps, and DFT finished it. No distortion of lower symmetry was looked for, except any that an order of spins or orbitals brings, so the crystal may be unstable against one.", "The values with spin–orbit coupling rest on a further run, with no atom moved. All the others leave it out.", "The hull is built from a list of measured and predicted phases of these elements, in the same method. Most of those were relaxed by a learned potential and then loosely by DFT, which in a few left the potential's cell as it was.", "The states at the Fermi level are averaged over about 0.1 eV.", "A label such as Ba1 counts that element's sites, in the structure's order.", "Our list of phases has no other structure of this formula, so none was compared.", "r²SCAN puts grey tin, the reference for Sn, about 0.1 eV per atom too far below white tin, the metal (against the real difference in Mehl et al., arXiv:2010.07168). So a metal's formation energy can be about 0.1 eV too high for each Sn atom, as our fit to measured intermetallics also finds, with a wide scatter. That changes its energy above the hull only where elemental Sn is a competing phase."], "structure": {"cell": {"a": 4.772, "c": 18.139}, "sites": [["Ba", "1a", 0, 0, 0], ["Ba", "2c", 0, 0, 0.2708], ["Zn", "2d", "1/3", "2/3", 0.1368], ["In", "2d", "1/3", "2/3", 0.561], ["Sn", "2d", "1/3", "2/3", 0.3916], ["Sn", "2d", "1/3", "2/3", 0.8649]], "relaxed_in": "r²SCAN", "before_relaxation": {"source": "a calculated one from the Alexandria database", "space_group": "P-3m1", "cell": {"a": 4.82, "c": 18.074}, "sites": [["Ba", "1a", 0, 0, 0], ["Ba", "2c", 0, 0, 0.2702], ["Zn", "2d", "1/3", "2/3", 0.1372], ["In", "2d", "1/3", "2/3", 0.5616], ["Sn", "2d", "1/3", "2/3", 0.3899], ["Sn", "2d", "1/3", "2/3", 0.8654]]}}, "values": {"formation_energy_eV_per_atom": -0.542, "energy_above_hull_meV_per_atom": 53, "cohesive_energy_eV_per_atom": 2.99, "band_gap_eV": 0.0, "states_at_fermi_level_per_eV_per_atom": 0.1, "unenhanced_sommerfeld_coefficient_mJ_per_K2_per_mol_of_atoms": 0.23, "density_g_per_cm3": 5.79, "volume_Å3_per_atom": 32.52, "magnetic_order": "none", "formation_energy_with_spin_orbit_eV_per_atom": -0.545, "band_gap_with_spin_orbit_eV": 0.0, "states_at_fermi_level_with_spin_orbit_per_eV_per_atom": 0.09, "dimensions_of_bonding": 3, "is_polar": false, "nearest_neighbours_Å": {"Zn–Sn": 2.76, "In–Sn": 2.89, "Ba–Sn": 3.52}, "neighbours": {"Ba1": "6 Sn at 3.69 Å and 6 Zn at 3.71 Å", "Ba2": "6 Sn (3 at 3.52 and 3 at 3.69 Å), 3 Zn at 3.67 Å and 3 In at 4.11 Å", "Zn": "3 Sn at 2.76 Å and 6 Ba (3 at 3.67 and 3 at 3.71 Å)", "In": "4 Sn (3 at 2.89 and 1 at 3.07 Å), 3 In at 3.53 Å and 3 Ba at 4.11 Å", "Sn1": "4 In (3 at 2.89 and 1 at 3.07 Å) and 3 Ba at 3.52 Å", "Sn2": "3 Zn at 2.76 Å and 6 Ba at 3.69 Å"}, "lowest_mixture_of_other_formulas": [{"formula": "BaInSn", "space_group": "P6_3/mmc", "share_of_atoms": 0.545, "formation_energy_eV_per_atom": -0.702, "structure_is_from": "OQMD"}, {"formula": "BaZn2Sn2", "space_group": "P4/nmm", "share_of_atoms": 0.455, "formation_energy_eV_per_atom": -0.467, "structure_is_from": "the Materials Project"}], "energy_above_that_mixture_meV_per_atom": 53}, "notes_on_the_results": {"notes": ["The formation energy is relative to bcc Ba, hcp Zn, tetragonal In and grey Sn.", "No moments survive from a start with parallel spins.", "It has no gap, as the valence and conduction bands overlap, by at least 0.35 eV.", "With spin–orbit coupling it has no gap, as the valence and conduction bands overlap by at least 0.28 eV. Without it there is none, as they overlap by at least 0.35 eV. The two overlaps come from different k-points, so a change in them needn't all be the coupling's."]}, "run_times": {"relaxation_and_ground_state": ["The learned potential PET-MAD, first guess at the structure, which DFT may not use (11 atoms): 9 s on 4 vCPUs (Intel Xeon).", "r²SCAN single point, 4 runs (11 atoms): from 12 s (36 k-points, spin-polarised) to 22 s (324 k-points) on 4 vCPUs (AMD EPYC), summing to 66 s.", "r²SCAN relaxation (11 atoms, 144 k-points, 5 steps): 12 s on 16 vCPUs (AMD EPYC).", "r²SCAN single point with band energies, 3 runs (11 atoms, 192 k-points): from 8 s (bands at 38 k-points) to 23 s (bands at 282 k-points) on 16 vCPUs (AMD EPYC), summing to 43 s.", "r²SCAN single point with band energies (11 atoms, 192 k-points, bands at 11 k-points): 18 s on 4 vCPUs (AMD EPYC).", "r²SCAN single point with density of states (11 atoms, 72 k-points, 576-point k-mesh for the density of states): 11 s on 16 vCPUs (AMD EPYC).", "r²SCAN+SOC single point with density of states (11 atoms, 72 k-points, 576-point k-mesh for the density of states): 32 s on 16 vCPUs (AMD EPYC).", "r²SCAN+SOC single point with band energies (11 atoms, 72 k-points, bands at 10 k-points): 14 s on 16 vCPUs (AMD EPYC).", "Together these used 36 vCPU-minutes."]}}